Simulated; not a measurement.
{"formula": "Sc3Zr2Cu3", "space_group": "Immm", "property": "optical response and colour of a metal", "method": {"name": "r²SCAN", "program": "dft", "known_error": "In our tests on 21 metals, its reflectance near 633 nm missed the measured one by 4 percentage points in the median, but by 19 to 28 in copper, TiN and AuAl₂, and in an earlier test by 38 in VN."}, "notes": ["The spectrum is that of independent particles, without local fields or spin–orbit coupling. The free electrons' damping isn't calculated, but taken as 0.1 eV. The transitions between bands are smeared by 0.1 eV, and their lifetimes, which would smooth peaks and dips, are left out.", "A reflectance is a flat surface's at normal incidence, and the colour is that of its mirror reflection in daylight. They and ε are means over polarisations. The film is free-standing and has that mean ε, and the sunlight is AM1.5G. The sphere is far smaller than the wavelength, and a value for a range is a mean over photon energy.", "r²SCAN puts the filled d bands of Cu too high, so any transitions from them begin too low, in a true metal by some tenths of an eV.", "The lowest plasmon is taken as the first energy at which ε₁ rises through zero with an ε₂ under 2, or under 5 if that zero is sharp. The strongest peak of energy loss can lie far higher. Over 8 eV ε₁ often grazes zero, so the plasmon can be many eV wide, and another zero could have counted. Its energy hasn't been tested against measurement."], "structure": {"cell": {"a": 3.252, "b": 4.692, "c": 19.6}, "sites": [["Sc", "2a", 0, 0, 0], ["Sc", "4j", 0.5, 0, 0.3821], ["Zr", "4i", 0, 0, 0.2279], ["Cu", "2c", 0.5, 0.5, 0], ["Cu", "4j", 0.5, 0, 0.1114]], "relaxed_in": "r²SCAN", "starting_structure": "a calculated one from the Alexandria database"}, "values": {"unscreened_plasma_energy_of_free_electrons_eV": 3.54, "least_unscreened_plasma_energy_over_polarisations_eV": 2.81, "polarisation_of_plasmon_and_onset": "along a", "lowest_plasmon_eV": 14.03, "interband_onset_eV": null, "reflectance_percent": {"450 nm": 44, "550 nm": 54, "633 nm": 55, "650 nm": 55}, "permittivity_at_633_nm": {"ε1": -3.8, "ε2": 17}, "interband_ε2": {"0.5 eV": 78, "0.75 eV": 48, "1 eV": 35, "1.25 eV": 24, "1.5 eV": 21, "2 eV": 17, "3 eV": 12, "5 eV": 7.9}, "plasmonic_quality_−ε1/ε2_at_633_nm": 0.22, "colour_CIELAB": {"L*": 78, "a*": -1, "b*": 9, "C*": 9}, "sunlight_absorbed_by_an_opaque_piece_percent": 41, "daylight_through_a_10_nm_film_percent": 30, "width_of_hyperbolic_range_eV": 0.0, "absorption_of_a_small_sphere_in_water_um2_per_um3": {"400 to 700 nm": 20, "700 to 1350 nm": 6.1}, "mean_interband_ε2_from_800_to_2500_nm": 38}, "ground_state": {"method": "r²SCAN", "program": "dft", "energy_above_hull_meV_per_atom": 49, "magnetic_order": "none"}, "notes_on_the_results": {"notes": ["The free electrons' plasma energy is 3.54 eV (4.1 along a, 3.6 along b and 2.8 along c). The plasmon is given for light polarised along a, where the crystal conducts best. That polarisation's ε₁ first rises through zero at 2.59 eV, but with an ε₂ of 11 that is too damped to count as a plasmon. The lowest zero that is sharp, or has little loss, is the plasmon at 14.03 eV.", "For light polarised along a, the ε₂ of the transitions between bands is already over 1 at 0.3 eV, the lowest energy that is looked at, so no onset is given. A clear window, in which it stays under 1 just above the plasmon, is looked for only where the plasmon lies under 5 eV.", "At 633 nm, by axis, ε is −4.5 + 17i along a, −7.3 + 20i along b and 0.35 + 14i along c. Depending on the polarisation, it reflects 57% along a, 62% along b and 48% along c, a contrast of 14 points.", "The absorption of a small sphere of it in water has no strong, clear peak between 0.5 and 5 eV, but rises to 61 μm² per μm³ by 5 eV. The sphere's plasmon needs ε₁ near −3.5 and a small ε₂.", "From 2.60 eV to 3.38 eV, ε₁ is negative for one polarisation and positive for another, and that is the widest of several such stretches. But to count as hyperbolic it has to be larger in size than ε₂ in both, and no such range is 0.05 eV wide. Within that stretch it comes nearest at 2.94 eV, where ε is −0.10 + 12i along a, −1.2 + 13i along b and 0.90 + 10i along c."]}, "run_times": {"this_property": ["r²SCAN single point with independent-particle optics (8 atoms, 405 k-points, 128 bands, k·p interpolation between the k-points): 1.7 min on 4 vCPUs (AMD EPYC)."]}}